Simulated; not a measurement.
{"formula": "La2AuZn3", "space_group": "Fmmm", "property": "Mössbauer parameters", "of": {"nucleus": "197Au"}, "method": {"name": "r²SCAN", "program": "dft", "known_error": "Those of linear gold(I) were 11 to 38% too small, and those of square-planar gold(III) up to 1.9 mm/s off, most of all where the measured one is near zero."}, "notes": ["Spin–orbit coupling is left out, which can move the gradients at and beside Au. In our tests it moved some heavy elements' by next to nothing, and Bi's in Bi₂Se₃ by over half.", "The line was fitted to shifts from −1.47 to +2.45 mm/s, so one outside that range may be further off."], "structure": {"cell": {"a": 7.483, "b": 9.215, "c": 15.991}, "sites": [["La", "8f", 0.25, 0.25, 0.25], ["La", "8g", 0.2397, 0, 0], ["Au", "8i", 0, 0, 0.1685], ["Zn", "8i", 0, 0, 0.3373], ["Zn", "16m", 0, 0.2446, 0.4185]], "relaxed_in": "r²SCAN", "starting_structure": "a calculated one from the Alexandria database"}, "values": {"sites": {"Au": {"isomer_shift_mm_per_s": null, "quadrupole_splitting_mm_per_s": 4.37, "Vzz_1e21_V_per_m2": 41.1, "asymmetry": 0.12, "Vzz_axis": "along a"}}}, "ground_state": {"method": "r²SCAN", "program": "dft", "energy_above_hull_meV_per_atom": 16, "magnetic_order": "none"}, "notes_on_the_results": {"notes": ["The parameters are for atoms at rest. Velocities are for the γ ray of 77.3 keV. The splitting has the sign of eQVzz, for the ground level's tabulated quadrupole moment Q of +547 mb (Stone, IAEA, INDC(NDS)-0833, 2021).", "At Au the isomer shift comes out as +5.64 mm/s.", "By Löwdin's projections in the DFT code, Au's d orbitals hold 9.62 electrons, and dxy + dx²−y² − (dxz + dyz)/2 − dz² is −0.02, with z along the axis of Vzz. These counts move charge from anions to cations, so they compare only between sites with like neighbours, and to about 0.03 electron. A positive imbalance makes Vzz more positive, but uneven p orbitals, which aren't counted, often outweigh it.", "The isomer shift is against a source in Pt, from the density at the nucleus by a straight line that is fitted to the measured shifts of 12 sites. It misses those by nearly a fifth of their range, so the shift isn't given as a value."]}, "run_times": {"this_property": ["r²SCAN single point with electric field gradients (12 atoms, 720 k-points): 2.2 min on 4 vCPUs (Intel Xeon).", "r²SCAN single point with electric field gradients on a coarser k-mesh as a check (12 atoms, 320 k-points): 48 s on 4 vCPUs (Intel Xeon).", "r²SCAN single point (12 atoms, 320 k-points): 18 s on 16 vCPUs (AMD EPYC).", "Together these used 17 vCPU-minutes."]}}